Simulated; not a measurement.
{"formula": "Y2AuIn", "space_group": "P4/mmm", "property": "surface energy and work function", "of": {"face": "(1 0 0)", "termination": "half a plane of Y, with AuIn at 1.80 Å beneath it as cut"}, "method": {"name": "r²SCAN on a slab", "program": "dft", "known_error": "In our r²SCAN tests, work functions were 0.2 eV too low on average and up to 0.7 (37 faces of 16 crystals), and five elements' mean surface energies within 21% of measurement; compounds' are untested."}, "notes": ["The surface stress is rough: in our test on one face of a metal, it went from 0.8 to 1.9 N/m with the mesh and the thickness.", "The cut leaves half of one plane on each side, and a face that ends in a whole plane can have very different values.", "The slab is bare and stoichiometric. A learned potential (PET-OMat) chose its cut and starting positions, from which r²SCAN relaxed it. A reconstruction may have been missed, and no other thickness was tried.", "The values leave out spin–orbit coupling."], "structure": {"cell": {"a": 3.608, "c": 7.646}, "sites": [["Y", "2g", 0, 0, 0.231], ["Au", "1c", 0.5, 0.5, 0], ["In", "1d", 0.5, 0.5, 0.5]], "relaxed_in": "r²SCAN", "starting_structure": "a calculated one from the Alexandria database", "slab": {"atoms": 32, "thickness_A": 14.4, "surface_cell": {"a": 3.61, "b": 15.29, "gamma": 90.0}}}, "values": {"surface_energy_J_per_m2": 1.35, "work_function_eV": 3.19, "tensile_surface_stress_averaged_over_directions_N_per_m": 0.4, "outer_atoms_move_out_from_slab_middle_A": {"Y": -0.22}}, "ground_state": {"method": "r²SCAN", "program": "dft", "energy_above_hull_meV_per_atom": 27, "magnetic_order": "none"}, "notes_on_the_results": {"notes": ["The cut breaks 14.5 Y–Au (3.10 Å), 14.5 Y–In (3.28 Å), 7.3 Y–Y (3.61 Å), 3.6 Au–Au (3.61 Å) and 3.6 In–In (3.61 Å) bonds per nm², for the two new faces together.", "Another cut of this face gives 1.34 J/m², as the mean of its two sides."]}, "run_times": {"this_property": ["The learned potential PET-OMat, first guess at the structure, which DFT may not use (4 atoms): 12 s on 4 vCPUs (AMD EPYC).", "The learned potential PET-OMat, screening and relaxations of candidate slabs, 3 runs (at most 112 atoms): from 24 s (1 face) to 3.2 min (14 faces) on 16 vCPUs (AMD EPYC), summing to 4.5 min.", "r²SCAN relaxation in a fixed cell, 3 runs (cell with vacuum): from 29 s (16 atoms, 50 k-points, 4 steps) to 94 s (32 atoms, 30 k-points, 6 steps) on 16 vCPUs (Intel Xeon), summing to 3.4 min.", "r²SCAN relaxation in a fixed cell (8 atoms, 100 k-points, cell with vacuum, 4 steps): 31 s on 4 vCPUs (Intel Xeon).", "r²SCAN single point, 3 runs (cell with vacuum): from 43 s (16 atoms, 120 k-points) to 3.0 min (32 atoms, 60 k-points) on 16 vCPUs, summing to 4.4 min.", "r²SCAN single point, 5 runs: from 20 s (4 atoms, 2,025 k-points) to 54 s (4 atoms, 2,250 k-points) on 4 vCPUs (Intel Xeon), summing to 3.4 min.", "Together these used 3.6 vCPU-hours.", "These runs were for 4 cuts of its faces together."]}}